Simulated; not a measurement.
{"formula": "La3CoSb", "space_group": "Pnma", "property": "relaxed structure and formation energy", "method": {"name": "r²SCAN+rVV10", "program": "dft", "known_error": "On compounds with a large volume per atom in our tests, it missed measured formation enthalpies by 0.06 eV per atom and volumes by 1.7% on average. Its competing phases and elements may have used any of our builds. Put on one zero, their energies agreed within 0.13 meV per atom in nine of ten, but about one magnetic run in fifty ended in another state."}, "notes": ["A learned potential took the relaxation's first steps, and DFT finished it. No distortion of lower symmetry was looked for, except any that an order of spins or orbitals brings, so the crystal may be unstable against one.", "The values with spin–orbit coupling rest on a further run, with no atom moved and the spins started along c. All the others leave it out.", "The hull is built from a list of measured and predicted phases of these elements, in the same method. Most of those were relaxed by a learned potential and then loosely by DFT, which in a few left the potential's cell as it was.", "In our tests the cohesive energies of 22 transition metals missed by 0.4 eV per atom on average, and a compound carries its elements' errors in proportion.", "The states at the Fermi level are averaged over about 0.1 eV.", "A label such as La1 counts that element's sites, in the structure's order.", "Our list of phases has no other structure of this formula, so none was compared.", "r²SCAN puts the magnetic metals Cr, Fe and Co too low in energy beside many of their compounds, so one that has been made can seem unstable, most of all where that element is among its competing phases. In our tests, the formation energies of CoSb, Co₂P, Zr₂Co, HfCo₂, FeGe, FeSi and Cr₃Si lay about 0.1 to 0.2 eV per atom above measured ones, but those of Pt's alloys with Cr or Fe (CrPt₃, FePt, FePt₃ and Fe₃Pt) lay about as far below."], "caution": "Some of these results are doubtful; see the notes after them.", "structure": {"cell": {"a": 8.327, "b": 4.712, "c": 14.899}, "sites": [["La", "4c", 0.0392, 0.25, 0.0958], ["La", "4c", 0.1447, 0.25, 0.5063], ["La", "4c", 0.2909, 0.25, 0.7938], ["Co", "4c", 0.175, 0.25, 0.935], ["Sb", "4c", 0.4216, 0.25, 0.1796]], "relaxed_in": "r²SCAN+rVV10", "before_relaxation": {"source": "a calculated one from the Alexandria database", "space_group": "Pnma", "cell": {"a": 8.463, "b": 4.664, "c": 15.024}, "sites": [["La", "4c", 0.0368, 0.25, 0.0975], ["La", "4c", 0.1456, 0.25, 0.5066], ["La", "4c", 0.294, 0.25, 0.7922], ["Co", "4c", 0.1736, 0.25, 0.9375], ["Sb", "4c", 0.4202, 0.25, 0.179]]}}, "values": {"formation_energy_eV_per_atom": -0.67, "energy_above_hull_meV_per_atom": 11, "cohesive_energy_eV_per_atom": 4.77, "band_gap_eV": 0.0, "states_at_fermi_level_per_eV_per_atom": 0.51, "unenhanced_sommerfeld_coefficient_mJ_per_K2_per_mol_of_atoms": 1.2, "density_g_per_cm3": 6.79, "volume_Å3_per_atom": 29.23, "magnetic_order": "antiferromagnetic", "kind_of_order_is_decided_in_this_method": true, "net_moment_μB_per_formula_unit": 0.0, "formation_energy_with_spin_orbit_eV_per_atom": -0.671, "band_gap_with_spin_orbit_eV": 0.0, "states_at_fermi_level_with_spin_orbit_per_eV_per_atom": 0.52, "dimensions_of_bonding": 3, "is_polar": false, "nearest_neighbours_Å": {"La–Co": 2.31, "La–Sb": 3.34}, "neighbours": {"La1": "3 Co (1 at 2.65 and 2 at 2.99 Å), 2 Sb at 3.42 and 3.49 Å and 9 La at 3.62 to 4.03 Å", "La2": "2 Co at 2.99 Å (104° apart), 3 Sb (1 at 3.34 and 2 at 3.54 Å) and 7 La at 3.38 to 3.98 Å", "La3": "1 Co at 2.31 Å, 4 Sb (2 at 3.38 and 2 at 3.40 Å) and 6 La (4 at 3.98 and 2 at 4.03 Å)", "Co": "6 La (1 at 2.31, 1 at 2.65 and 4 at 2.99 Å, the nearest two 179° apart) [octahedron, uneven bonds, angles 75 to 104°]", "Sb": "9 La at 3.34 to 3.54 Å"}, "lowest_mixture_of_other_formulas": [{"formula": "La5CoSb2", "space_group": "Pbam", "share_of_atoms": 0.8, "formation_energy_eV_per_atom": -0.838, "structure_is_by_analogy": true}, {"formula": "LaCo", "space_group": "P6_3/mmc", "share_of_atoms": 0.2, "formation_energy_eV_per_atom": -0.054, "structure_is_from": "our own calculations"}], "energy_above_that_mixture_meV_per_atom": 11}, "notes_on_the_results": {"notes": ["The formation energy is relative to double hcp La, ferromagnetic fcc Co (lower in r²SCAN+rVV10 than its usual form) and rhombohedral Sb.", "The relaxed crystal is itself among the listed phases, one from Alexandria.", "Only some starts reach its moments, and DFT often gives such a metal moments that the real one lacks, so this one's may not be real."]}, "run_times": {"relaxation_and_ground_state": ["The learned potential PET-OMat, first guess at the structure, which DFT may not use (20 atoms): 8 s on 4 vCPUs (AMD EPYC).", "r²SCAN+rVV10 single point (20 atoms, 16 k-points, spin-polarised): 85 s on 4 vCPUs (Intel Xeon).", "r²SCAN+rVV10 single point, 18 runs: from 23 s (20 atoms, 84 k-points, light settings) to 5.6 min (40 atoms, 96 k-points, spin-polarised) on 16 vCPUs (Intel Xeon), summing to 41 min.", "r²SCAN+rVV10 relaxation, 3 runs (spin-polarised): from 2.5 min (20 atoms, 72 k-points, 9 steps) to 18 min (40 atoms, 96 k-points, 5 steps) on 16 vCPUs (Intel Xeon), summing to 25 min.", "r²SCAN+rVV10 single point with band energies (40 atoms, 96 k-points, bands at 74 k-points, spin-polarised): 11 min on 16 vCPUs (Intel Xeon).", "r²SCAN+rVV10 single point with density of states (40 atoms, 24 k-points, 192-point k-mesh for the density of states, spin-polarised): 13 min on 16 vCPUs (Intel Xeon).", "r²SCAN+rVV10+SOC single point with density of states (40 atoms, 24 k-points, 192-point k-mesh for the density of states): 22 min on 16 vCPUs (Intel Xeon).", "Together these used 30 vCPU-hours."]}}